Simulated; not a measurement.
{"formula": "NaNpSeS", "space_group": "R3m", "property": "magnetic ground state among collinear orders", "method": {"name": "r²SCAN+rVV10", "program": "dft", "known_error": "On compounds of Ce, Yb and the actinides in our tests, it told rightly whether a magnet has a net moment or is an antiferromagnet in 29 of 41, and gave moments to 30 of 43 that have no magnetic order."}, "notes": ["The moments are spins alone, and a site's is that within a sphere whose radius is about 0.4 of its atom's shortest bond.", "The values with spin–orbit coupling rest on a further run, with no atom moved and the spins started along c. All the others leave it out. A small change in an actinide's spin doesn't show that the coupling matters little.", "A partly filled 5f shell has several states in r²SCAN, and a calculation can end in one that is up to 0.1 eV per atom above the lowest, with another gap and another ranking of the magnetic orders.", "The moments on neptunium are the spins alone, without the orbital moment, which opposes the spin and is usually as large or larger. The real moments on neptunium, and their order, may be quite different, or they may vanish.", "r²SCAN puts the filled 5f levels of neptunium too high and the empty ones too low, so the real gap may be much wider than r²SCAN's.", "With spin–orbit coupling a gap in r²SCAN+rVV10 is usually too narrow, so it needn't be nearer the real one than the gap without.", "The nearest spins form triangles, whose three spins can't all be opposed. So a non-collinear order, which this search leaves out, may be lower."], "caution": "Some of these results are doubtful; see the notes after them.", "structure": {"cell": {"a": 4.115, "c": 21.195}, "sites": [["Na", "3a", 0, 0, 0], ["Np", "3a", 0, 0, 0.1674], ["Se", "3a", 0, 0, 0.5812], ["S", "3a", 0, 0, 0.7624]], "relaxed_in": "r²SCAN+rVV10", "starting_structure": "a calculated one from the Alexandria database"}, "values": {"magnetic_order": "antiferromagnetic", "kind_of_order_is_decided_in_this_method": null, "net_moment_μB_per_formula_unit": 0.0, "site_moments_μB": {"Np": [3.62, -3.62]}, "with_spin_orbit": {"sizes_of_spin_moments_μB": {"Np": 3.47}}, "without_it_on_the_same_k_points": {"sizes_of_spin_moments_μB": {"Np": 3.62}}, "list_of_orders_from_another_structure_or_filling": [{"order": "the ground state's order (spins opposed in 2/3 of the Np–Np pairs at 4.09 Å, 2/3 at 7.08 Å and 2/3 at 7.45 Å)", "energy_meV_per_magnetic_atom": -374}, {"order": "spins opposed in 2/3 of the Np–Np pairs at 4.09 Å, 2/3 at 7.08 Å and 1/3 at 7.45 Å", "energy_meV_per_magnetic_atom": -374}, {"order": "spins opposed in 2/3 of the Np–Np pairs at 4.09 Å, 1/3 at 7.08 Å and 1/3 at 7.45 Å", "energy_meV_per_magnetic_atom": -374}, {"order": "parallel spins", "energy_meV_per_magnetic_atom": 0}]}, "ground_state": {"method": "r²SCAN+rVV10", "program": "dft", "energy_above_hull_meV_per_atom": 69}, "notes_on_the_results": {"notes": ["By their coarse meshes of k-points, the list's energies can be several meV off.", "Spins are opposed in 2/3 of the Np–Np pairs at 4.12 Å. The spins form alternating (012) layers, 3.4 Å apart.", "This is the lowest state found from nine collinear starts. The list's distances and energies, per Np, are from rougher runs with fewer k-points, on the structure to which parallel spins first relaxed. In rougher runs, whose k-points may differ, another magnetic order lies only 0.8 meV per Np above the one that is given, and has a gap in r²SCAN+rVV10 that is about 0.4 eV wider. The list leaves out further states, from +0.8 up. In the list, the state at 0 is a metal.", "The runs that ranked the magnetic orders may have filled the f orbitals differently, so the final runs' difference in energy isn't given. Another order may be as low or lower, so the one that is given isn't established.", "The starting structure's symmetry leaves electrons in a partly filled degenerate level, which this order's lower symmetry splits. Parallel spins weren't found with the same distortion, so the difference between the two may hold more than a coupling of the spins.", "Spin–orbit coupling, which the search of orders leaves out, splits an f shell's levels by itself, so the real crystal may gain nothing by distorting.", "The list is from before parallel spins gained 378 meV per Np, so its differences hold much of that gain, and aren't couplings of the spins.", "A run with spin–orbit coupling can settle in several states, so it was started both afresh and from the saved density of a run without the coupling. The start from the density gives the values with the coupling, since it ended 198 meV per Np atom below the fresh start, which had a gap of 0.35 eV. These starts can't rule out a still lower state. Each run that read the density was on the DFT code, and its time includes a repeat of the run that saved it."]}}